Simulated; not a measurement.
{"formula": "Na3BP2", "space_group": "P2_1/c", "property": "point defect", "of": {"defect": "interstitial B"}, "method": {"name": "r²SCAN supercell at one k-point, searched from several starting structures in PBEsol, corrected for its size, and set against HSE06's band edges", "program": "VASP 6.6.1, with our DFT code for the band edges and the permittivity, and pydefect 0.10.1 for the correction", "known_error": "This sort of defect wasn't checked systematically, but donors' levels deeper than 0.1 eV were 0.4 eV from measured ones on average, and anion vacancies' 0.6 eV, and localised holes were up to 0.8 eV too deep; formation energies were 0.5 eV off for Schottky and Frenkel pairs, nearly all in halides, and a like calculation of neutral oxygen vacancies was 0.8 eV off."}, "notes": ["The remaining notes are on the crystal's structure and ground state.", "The gap in r²SCAN is typically 20 to 30% too narrow, by our tests."], "caution": "Some of these results are doubtful; see the notes after them.", "values": {"host_band_gap_eV": 2.61, "stable_charges": [3, 2, 1, 0, -1, -2, -3], "further_charges_may_be_stable": true, "transition_levels": [{"charges": "+3/+2", "above_valence_band_eV": 0.04, "below_conduction_band_eV": 2.57}, {"charges": "+2/+1", "above_valence_band_eV": 0.17, "below_conduction_band_eV": 2.44}, {"charges": "+1/0", "above_valence_band_eV": null, "below_conduction_band_eV": null}, {"charges": "0/-1", "above_valence_band_eV": 1.34, "below_conduction_band_eV": 1.27, "kind": "hole localised at the defect"}, {"charges": "-1/-2", "above_valence_band_eV": 2.23, "below_conduction_band_eV": 0.37}, {"charges": "-2/-3", "above_valence_band_eV": 2.61, "below_conduction_band_eV": 0.0}], "formation_energy_with_fermi_level_at_valence_band_top_eV": {"+3": 1.23, "+2": 1.27, "+1": 1.44, "0": 2.51, "-1": 3.85, "-2": 6.08, "-3": 8.69}, "formation_energy_with_fermi_level_in_mid_gap_eV": 2.51, "growth_for_these_energies": {"favours_the_defect": "most", "chemical_potentials_from_elements_at_0_K_eV": {"B": -0.26}, "in_equilibrium_with": ["the phases into which the crystal would decompose, in its place", "solid BP from the Materials Project", "solid B₆P from the Materials Project"]}, "opposite_growth": {"chemical_potentials_from_elements_at_0_K_eV": {"B": -0.33}, "in_equilibrium_with": ["the phases into which the crystal would decompose, in its place", "solid BP from the Materials Project", "solid Na₃P from the Materials Project", "solid Na₅P₄ (structure by analogy)"], "adds_to_formation_energy_eV": 0.07}, "unpaired_electrons": {"+3": 0, "+2": 1, "+1": 0, "0": 1, "-1": 0, "-2": 1, "-3": 0}}, "structure": {"cell": {"a": 6.97, "b": 9.227, "c": 9.112, "beta": 110.91}, "sites": [["Na", "4e", 0.2226, 0.0258, 0.3898], ["Na", "4e", 0.2417, 0.0676, 0.9761], ["Na", "4e", 0.2628, 0.7144, 0.1823], ["B", "4e", 0.226, 0.1715, 0.6821], ["P", "4e", 0.002, 0.7241, 0.3644], ["P", "4e", 0.4475, 0.0605, 0.732]], "relaxed_in": "r²SCAN", "starting_structure": "a measured one from the Crystallography Open Database"}, "ground_state": {"method": "r²SCAN", "program": "our DFT code", "energy_above_hull_meV_per_atom": 6, "magnetic_order": "none"}, "notes_on_the_results": {"notes": ["Charges from +3 to −3 were calculated, in a supercell of 72 atoms whose images lie 11.6 Å apart. There, at one mean-value k-point, away from Γ, VASP relaxed about 48 defect structures with PBEsol, and then, with r²SCAN, the best at each charge that the defect held. A relaxation stops, often at its first step in the second functional, once it is predicted to gain under 4 meV more in the first or 8 meV in the second, and that gain is counted. One that runs out of steps may have up to 50 meV left. The size correction (after Kumagai and Oba) uses a static permittivity of 7.0 to 12.3 by axis.", "Aligned by the mean electrostatic potential, HSE06's valence-band top lies 0.24 eV below r²SCAN's, and its conduction-band bottom 0.06 eV above r²SCAN's, whose gap is 2.31 eV with the supercell's settings. Unless it is said below, a deep level stays put while those edges move, so its depth changes by that edge's shift.", "The level (+1/0) isn't settled, since if the localised hole comes out too deep, it comes out too near the valence band. The crossing (+1/−1) doesn't depend on that, and lies 1.20 eV above the valence-band top. At the level (0/−1) the hole is localised on and around one P (one with 1 B and 6 Na neighbours). Its energy is taken from the orbital that it empties, in the distorted cell with that orbital filled, since r²SCAN would spread it out, and moves with the valence-band top from r²SCAN to HSE06. In our tests holes that spread this far over their neighbours came out 0.2 to 0.3 eV too deep in a cell of the usual size.", "At a charge of +3, it has 4 P at 2.06 to 2.10 Å, and 2 P atoms have moved 1.1 to 1.2 Å towards it. At a charge of +2, with one unpaired electron and 65% of the atoms' spin on one P and one B, it has 1 B at 1.69 Å and 2 P at 1.81 to 1.91 Å, and one P atom has moved 0.7 Å towards it. At a charge of +1, it has 1 B at 1.63 Å and 2 P at 1.85 to 1.95 Å. At a charge of −1, it has 2 B at 1.67 Å and 1 P at 1.91 Å, and one B atom has moved 1.0 Å towards it. At a charge of −2, with one unpaired electron and 44% of the atoms' spin on one B, it has 2 B at 1.59 to 1.69 Å, and one B atom has moved 1.1 Å towards it. At a charge of 0 the defect has the localised hole. 26% of its orbital is on one P, with 33% in all on two B and 13% on another P nearby. The first P's bond to B, of 1.85 Å, shortens by 0.05 Å, and its 6 bonds to Na, of 2.76 to 3.06 Å, lengthen by between 0.04 and 0.14 Å. Farther out, one Na at 4.39 Å moves most, by 0.23 Å outwards.", "These energies put the crystal 6 meV per atom above its competing phases of other formulas, which is within the functional's error, so it is taken as level with them, which narrows the chemical potentials' range or fixes them. From its element at 0 K, whatever else that would form, it costs 0.26 eV less.", "The following capture's numbers are only for information, and aren't settled, since the carrier is loosely trapped, and in GaN such a one's emission came out 0.8 eV too low. At a charge of 0 the defect can capture an electron from the conduction-band bottom, which frees 1.27 eV. The atoms then move, and give 0.38 eV to phonons, so the emission peaks at 0.88 eV. Of that relaxation, 0.15 eV is the correction for the cell's size, mostly for the ions' polarisation beyond it. The motion and its forces are only those within the cell. By the forces that set off that motion, the phonons' mean energy is 64 meV, and so the Huang–Rhys factor is 6.0. That makes the band 0.37 eV wide at half its height in the cold, and 0.40 eV at 300 K. The two states' parabolas cross 0.51 eV up, which is the classical barrier to capture without light. Any error in HSE06's gap passes into these energies. Stiff modes rule the phonons' mean energy, so the Huang–Rhys factor is a lower bound. In our tests in GaN, this method's emission peaks were 0.15 to 0.9 eV too low.", "That near the valence-band top, and at so high a charge, (+3/+2) and (+2/+1) may not lie in the gap at all, given the error of the correction for the cell's size. That near the conduction-band bottom, and at so high a charge, (−2/−3) may not lie in the gap at all, given the error of the correction for the cell's size.", "Where this defect's charge is +3, an atom has left its site, or a carrier lies some way off, so the defect has no clear centre. The size correction's point charge is then put at whichever of several places, among the defect's parts, makes the correction largest. One point charge describes so extended a defect only roughly, so that energy and its levels are less sure.", "These numbers aren't settled, and are only for information. Counted from the valence-band top, the runs put the level (+1/0) at 1.06 eV.", "The level (+3/+2) lies inside r²SCAN's own valence band, and would leave the gap if it moved with that edge to HSE06's. The level (+2/+1) lies inside r²SCAN's own valence band, and would leave the gap if it moved with that edge to HSE06's. The level (−2/−3) lies inside r²SCAN's own conduction band, and would leave the gap if it moved with that edge to HSE06's. By this method, the last electron at a charge of −3 is bound hardly more deeply, if at all, than one that traps itself in the perfect crystal, which gains perhaps 0.22 eV with its self-interaction avoided. So it may belong or pass to the host, and that charge may not be stable. The charges +2 and 0 are stable by 0.14 eV at most, which is within this method's error, so they may not all be stable. Its structure at a charge of −3 isn't described here, and may differ by bonds that are broken or made. Each charge's spin was chosen at a k-point that splits degenerate levels, and in PBEsol unless another came close there, so a higher one may be the true one. Only its likeliest places were calculated, so a lower one may have been missed. Only the nearest neighbours are listed, so longer bonds may be left out. HSE06 often makes so wide a gap too narrow, by a few tenths of an eV or, in the widest, by over 2 eV, so levels may lie further from one edge or both than is given, and one just inside the true gap may be missed. The edges' error also passes into the formation energies of charged states, and of those with a shallow or localised carrier.", "The search started with this B in the crystal's open spaces, in a bond, and sharing a site with an atom of each element, though the outermost charges may have begun only in the open spaces. Where that left a charge with several likely forms, r²SCAN relaxed each, and chose among them. A lower form that none of the starts leads to isn't ruled out.", "The remaining notes are on the crystal's structure and ground state.", "An estimate puts this formula's other structure higher. It rests on a stored DFT result in our DFT code's r²SCAN+rVV10, shifted by a fit to the scale of our DFT code's r²SCAN. Only the shift depends on a structure that a learned potential relaxed."]}, "run_times": {"this_property": ["Our DFT code, r²SCAN single point (24 atoms, 20 k-points): 23 s on 4 vCPUs (AMD EPYC 7R43).", "Our DFT code, HSE06 single point with band energies (24 atoms, 20 k-points, bands at 4 k-points): 3.0 min on 32 vCPUs (Intel Xeon).", "Our DFT code, r²SCAN single point with band energies (24 atoms, 40 k-points, bands at 4 k-points): 9 s on 16 vCPUs (AMD EPYC).", "Our DFT code, r²SCAN DFPT Γ-point phonons, permittivity and Born charges with their ground state (24 atoms, 24 k-points, further k-points of its own for the field's response): 60 s on 16 vCPUs (AMD EPYC).", "pydefect, finite-size charge corrections, 59 runs: 2 to 4 s each on 4 vCPUs, summing to 2.6 min.", "Its runs, timed or not, include those on the perfect crystal, and any on an element, but not those behind its hull of competing phases."]}}